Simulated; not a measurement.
{"formula": "YAuGe", "space_group": "P6_3mc", "property": "the elastic constants, and the bulk, shear and Young's moduli, in a hybrid", "method": {"name": "small strains in a hybrid, starting from the crystal as relaxed in PBE0", "program": "dft", "run_in": "PBE0", "as_run": ["The DFT code strained the relaxed crystal in PBE0. Its stresses are corrected for a coarse k-mesh by runs of r²SCAN. r²SCAN has next to no gap there, so a second coarse mesh checks that correction. With unscreened exchange a metal's shear constants may be further off."], "by_quantity": ["bulk modulus: PBE0, Hill's mean"], "in_general": "The crystal is strained slightly along each independent direction, in the hybrid that relaxed it and its own magnetic order. Each cell's atoms are relaxed on a coarse k-mesh, and r²SCAN's change of stress on a fine one corrects for that, except in a magnetic or correlated insulator, or where a strain nearly closes r²SCAN's gap. The moduli are Hill's means at 0 K. The DFT code relaxes the crystal and each strained cell's atoms, and gives the stresses. Our own scripts combine them and fit the constants.", "caveats": ["Those differ slightly, which adds to the error of any difference between the runs, and can by itself fail a check."]}, "caution": "Some of these results are doubtful; see the notes after them.", "structure": {"cell": {"a": 4.44, "c": 7.301}, "sites": [["Y", "2a", 0, 0, 0], ["Au", "2b", "1/3", "2/3", 0.2144], ["Ge", "2b", "1/3", "2/3", 0.796]], "relaxed_in": "PBE0", "starting_structure": "a measured one from the Crystallography Open Database"}, "values": {"bulk_modulus_in_GPa": 102, "shear_modulus_in_GPa": 58, "Young's_modulus_in_GPa": 146}, "notes_on_the_results": {"notes": ["The DFT code strained the relaxed crystal in PBE0. Its stresses are corrected for a coarse k-mesh by runs of r²SCAN. r²SCAN has next to no gap there, so a second coarse mesh checks that correction. With unscreened exchange a metal's shear constants may be further off.", "Elastic constants in GPa (atoms relaxed under strains of about 2%, x along a and y in the plane of a and b): C₁₁ = 199, C₁₂ = 93.7, C₁₃ = 56.5, C₃₃ = 138, C₄₄ = 65.1.", "A polycrystal, by Hill's mean: bulk modulus 102 GPa, shear modulus 57.9 GPa, Young's modulus 146 GPa, Poisson's ratio 0.26.", "With 245 k-points on the coarse mesh in place of 144, the bulk and shear moduli are 102 and 57.3 GPa, and single strains' stiffnesses move by up to 3%.", "Held at PBE0's lattice and not its own, and with its atoms relaxed, r²SCAN gives a bulk modulus of 104 GPa and a shear modulus of 51.9 GPa."], "on_the_method": {"caveats": ["With 245 k-points on the coarse mesh in place of 144, the bulk and shear moduli are 102 and 57.3 GPa, and single strains' stiffnesses move by up to 3%."]}}, "run_times": {"this_calculation": ["r²SCAN relaxation in a fixed cell for the elastic constants, 5 runs (6 atoms, 2,250 k-points): from 23 s (3 steps) to 2.0 min (5 steps) on 16 vCPUs (AMD EPYC), summing to 5.1 min.", "PBE0 relaxation in a fixed cell for the elastic constants, 4 runs (6 atoms, 144 k-points): from 52 s (2 steps) to 3.7 min (4 steps) on 16 vCPUs (AMD EPYC), summing to 8.7 min.", "r²SCAN single point for the elastic constants, 8 runs (6 atoms): from 19 s to 47 s (both of those: 245 k-points) on 4 vCPUs (Intel Xeon), summing to 3.7 min.", "r²SCAN single point for the elastic constants, 2 runs (6 atoms, 2,250 k-points): 65 to 70 s each on 4 vCPUs (Intel Xeon).", "r²SCAN single point for the elastic constants, 2 runs (6 atoms, 2,250 k-points): 17 to 24 s each on 16 vCPUs (AMD EPYC).", "PBE0 single point for the elastic constants, 4 runs (6 atoms, 245 k-points): 29 s to 2.5 min each on 16 vCPUs, summing to 4.8 min.", "Together these used 5.5 vCPU-hours."]}}